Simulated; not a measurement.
{"material": "amorphous SiO₂/largely crystalline HfO₂ with an oxide layer of 50% Sn and 50% Zr", "family": "dipole layers between amorphous silica and largely crystalline hafnia", "design": {"dopant": "Zr", "codopant": "Sn", "share": 50}, "added_cations_1e14_per_cm2": {"Sn": 3.63, "Zr": 3.63}, "method": "Learned potentials made this structure. NEP89 quenched the two films, and PET-MAD relaxed them, and then, with every mass set to 25 u, melted the middle of the stack at 5000 K, held it at 3200 K for 4.5 ps, cooled it to 1400 K in 9 ps and then to 100 K, and relaxed it. r²SCAN at 500 eV (PAW, Γ point, dipole correction) then relaxed it for up to 12 steps, towards 0.12 eV/Å. Atoms tagged 0 stayed where the potentials put them, and those tagged 2 moved as one body. The undoped stacks' and crystalline oxides' values were calculated beforehand in the DFT code, with the same PAW files. A threshold shift is the vacuum step of a blank, which is the same stack with a layer of HfO₂, less this stack's.", "check_against_measurements": "This method missed its check: for six elements, differences between mean shifts were 0.32 V off, where 0.25 was allowed and predicting no change gives 0.44. That supports a large change's direction, and not its size. The other quantities are unchecked. No measured shift was compared for Sn. No measured shift was compared for Zr.", "limits": "There is no silicon channel, gate metal or fixed charge, and the layer was put at the interface by hand. The potentials have no explicit long-range electrostatics. PET-MAD's energies favour large dipoles more than r²SCAN's do, so it probably exaggerates differences between layers. The slab's free faces can set its gap. The melt's height is fixed by an assumed volume for each oxide, which the added thickness mostly repeats.", "note": "This is one small glass. Its step scatters from glass to glass by 0.6 to 1.2 V, depending on the layer, so only the mean of many is a prediction. A state's shares are as the DFT code divides it among the atoms, and another division would give other shares.", "zero_of_the_shifts": "The blank only adds HfO₂ to HfO₂, which should shift nothing, yet its vacuum step lies 0.26 ± 0.05 V from that of the stack with no layer, for an unknown cause. So the zero of these shifts is unsure by about that much, and those from the blank were mostly more negative than the measured ones. This layer's mean shift is negative from the blank and positive from the stack with no layer, so the calculation doesn't show which way it moves a threshold.", "threshold_shift_of_all_cells_V": {"mean": -0.092, "standard_error": 0.066, "cells": 121, "mean_from_the_stack_with_no_layer": 0.193}, "r2SCAN": {"vacuum_step_hafnia_less_silica_eV": -1.523, "slab_gap_eV": 3.225, "highest_filled_state_shares": {"Si": 0.0, "O": 0.96, "Hf": 0.04, "Sn": 0.0, "Zr": 0.0}, "lowest_empty_state_shares": {"Si": 0.01, "O": 0.57, "Hf": 0.04, "Sn": 0.36, "Zr": 0.03}, "threshold_shift_V": -0.272, "largest_force_left_eV_per_angstrom": 0.089, "dopants": {"Sn": {"effective_coordination_number": 4.37, "oxygen_bond_angstrom": 1.985, "share_of_its_oxygens_on_Si": 0.2, "share_of_its_oxygens_on_Hf": 0.53}, "Zr": {"effective_coordination_number": 4.7, "oxygen_bond_angstrom": 2.055, "share_of_its_oxygens_on_Si": 0.17, "share_of_its_oxygens_on_Hf": 0.61}}, "Si_O_Si_bridges": 45, "oxygens_on_one_Si": 6, "O_O_bonds": 0}, "structure_from_the_learned_potentials": {"cell_angstrom": [10.5, 10.5, 29.0], "elements": "Si O O Si O O Si O O O O O O O O O O O Si Si O Si O O O O Si Si O O Si O O Si Si O Si O Si Si O O O O Si Si O O O O O O O Si Si O O O Si Si Si O O Si O O O Si O O O Si O O O O Hf O O O O Hf O O O O Hf O O O O O O Hf O Hf O O Hf O O O O Hf Hf Hf Hf Hf O Hf Hf Hf Hf O Hf Hf Hf O Hf O O O O Hf O Hf O O O O O O O O O O Hf O O Hf O Hf O O Sn O Sn O O O Sn O O Sn O O Zr Zr O O Zr O O O O Zr O O", "tags": "001001101000110110010000100110111011001001111000011011011100100101110101111211211112112222121222212212221121211121221122111221112212122211222112111111111111111111111111", "positions_angstrom": [[9.808, 4.388, 5.903], [6.827, 3.411, 7.697], [10.401, 5.983, 12.203], [0.954, 9.727, 6.351], [6.502, 7.398, 5.355], [4.631, 6.805, 9.992], [2.978, 4.484, 9.064], [2.878, 5.903, 8.259], [8.791, 8.082, 9.563], [0.759, 0.532, 5.365], [5.803, 4.938, 5.907], [9.678, 7.114, 7.359], [5.45, 5.587, 12.13], [4.828, 1.284, 11.879], [9.866, 4.404, 7.518], [3.132, 8.466, 8.966], [10.01, 1.598, 12.372], [4.779, 7.23, 7.192], [6.358, 0.833, 6.339], [8.863, 0.43, 12.467], [8.28, 4.0, 5.509], [10.03, 7.358, 5.795], [0.396, 3.266, 5.41], [7.738, 0.859, 7.237], [6.268, 4.634, 9.863], [0.888, 8.255, 5.669], [6.811, 3.658, 6.101], [9.715, 9.362, 10.129], [3.138, 9.769, 11.352], [4.859, 0.7, 7.055], [0.002, 4.402, 8.986], [3.06, 6.558, 12.4], [6.632, 3.257, 12.067], [3.263, 0.778, 7.489], [5.827, 3.393, 8.946], [3.27, 4.709, 10.656], [3.914, 7.117, 8.535], [10.159, 9.804, 7.373], [6.258, 1.814, 11.386], [6.037, 6.415, 6.55], [4.265, 3.652, 8.516], [1.178, 3.704, 13.12], [6.075, 2.033, 9.775], [1.52, 3.822, 8.896], [4.105, 5.973, 11.3], [0.844, 1.93, 6.216], [7.196, 6.24, 7.709], [6.655, 10.052, 5.358], [10.175, 5.834, 5.229], [2.188, 1.462, 12.284], [10.257, 5.912, 9.616], [2.39, 1.992, 6.778], [0.862, 9.376, 9.929], [3.498, 0.507, 12.382], [7.415, 8.677, 5.752], [9.408, 9.579, 11.712], [9.75, 3.765, 10.33], [2.984, 0.594, 9.104], [9.21, 0.554, 7.884], [8.287, 7.394, 8.127], [0.912, 2.107, 13.049], [6.299, 2.237, 5.494], [8.869, 8.301, 5.108], [2.489, 9.676, 9.845], [10.222, 1.77, 7.415], [8.056, 5.49, 11.508], [7.475, 0.839, 11.724], [6.638, 4.738, 11.425], [7.6, 8.695, 7.394], [9.112, 0.239, 9.449], [2.43, 9.941, 7.019], [9.589, 5.306, 11.012], [4.783, 2.838, 18.119], [0.848, 1.554, 14.562], [6.256, 5.418, 20.226], [6.284, 9.005, 23.881], [6.38, 4.072, 18.599], [2.875, 0.192, 20.158], [2.786, 9.008, 23.883], [9.808, 0.172, 20.184], [8.055, 2.784, 18.072], [9.856, 9.522, 18.272], [0.981, 2.77, 17.847], [4.531, 6.603, 21.879], [9.846, 2.678, 19.947], [2.752, 8.015, 19.929], [4.529, 2.605, 23.455], [9.782, 6.566, 23.84], [1.033, 9.327, 22.07], [2.783, 3.753, 23.892], [6.368, 2.659, 20.064], [6.28, 1.312, 23.826], [2.798, 2.722, 19.658], [2.783, 10.442, 22.349], [1.025, 1.357, 21.87], [6.285, 10.443, 22.353], [4.529, 1.352, 21.869], [7.222, 7.644, 17.877], [9.784, 10.447, 22.356], [9.784, 9.01, 23.888], [9.901, 5.419, 20.231], [4.534, 9.325, 22.064], [8.033, 1.356, 21.874], [4.534, 7.859, 23.459], [1.097, 1.611, 19.807], [8.079, 1.47, 19.739], [1.03, 2.605, 23.46], [2.981, 3.713, 17.7], [6.278, 3.754, 23.882], [1.066, 6.757, 19.742], [7.899, 6.813, 19.74], [9.826, 4.148, 18.536], [8.036, 7.859, 23.46], [1.123, 8.06, 17.918], [6.281, 5.193, 22.359], [2.782, 5.194, 22.365], [4.401, 6.749, 19.816], [9.81, 4.767, 16.505], [1.034, 7.861, 23.465], [9.781, 1.314, 23.83], [3.178, 5.108, 16.208], [6.306, 4.784, 16.506], [4.548, 0.111, 18.107], [9.783, 5.196, 22.366], [8.036, 6.605, 21.878], [2.796, 9.373, 18.392], [4.396, 7.942, 17.904], [6.19, 0.169, 20.175], [8.034, 4.079, 22.073], [8.037, 9.328, 22.067], [2.727, 5.534, 20.262], [2.783, 6.566, 23.836], [7.964, 10.336, 18.459], [2.779, 1.312, 23.821], [1.032, 4.08, 22.078], [6.286, 6.563, 23.83], [6.178, 9.344, 18.499], [9.622, 7.911, 19.554], [4.528, 4.076, 22.068], [8.031, 2.607, 23.46], [9.78, 3.756, 23.892], [4.569, 1.558, 19.735], [0.967, 5.488, 18.142], [1.029, 6.608, 21.882], [7.486, 7.976, 15.896], [5.705, 7.317, 15.214], [1.525, 5.612, 13.167], [1.1, 0.136, 18.397], [1.182, 6.605, 14.811], [8.538, 6.484, 15.044], [8.045, 4.629, 15.581], [4.574, 5.329, 18.346], [9.438, 8.349, 16.558], [4.745, 6.24, 16.503], [6.01, 1.68, 15.71], [6.633, 9.762, 16.264], [0.176, 6.67, 16.433], [1.186, 1.139, 16.404], [8.358, 2.876, 14.883], [8.452, 0.107, 14.012], [7.948, 1.083, 15.664], [2.558, 10.088, 16.424], [6.144, 7.984, 20.033], [9.712, 0.577, 16.72], [3.838, 0.163, 13.938], [4.379, 0.663, 15.793], [8.111, 5.282, 18.461], [3.057, 2.191, 16.324]]}, "structure_after_r2SCAN": {"cell_angstrom": [10.5, 10.5, 29.0], "elements": "Si O O Si O O Si O O O O O O O O O O O Si Si O Si O O O O Si Si O O Si O O Si Si O Si O Si Si O O O O Si Si O O O O O O O Si Si O O O Si Si Si O O Si O O O Si O O O Si O O O O Hf O O O O Hf O O O O Hf O O O O O O Hf O Hf O O Hf O O O O Hf Hf Hf Hf Hf O Hf Hf Hf Hf O Hf Hf Hf O Hf O O O O Hf O Hf O O O O O O O O O O Hf O O Hf O Hf O O Sn O Sn O O O Sn O O Sn O O Zr Zr O O Zr O O O O Zr O O", "tags": "001001101000110110010000100110111011001001111000011011011100100101110101111211211112112222121222212212221121211121221122111221112212122211222112111111111111111111111111", "positions_angstrom": [[9.808, 4.388, 5.903], [6.827, 3.411, 7.697], [10.458, 5.689, 12.263], [0.954, 9.727, 6.351], [6.502, 7.398, 5.355], [4.604, 6.795, 10.004], [2.975, 4.478, 9.052], [2.878, 5.903, 8.259], [8.802, 8.047, 9.554], [0.759, 0.532, 5.365], [5.803, 4.938, 5.907], [9.678, 7.114, 7.359], [5.459, 5.538, 12.118], [4.876, 1.224, 11.902], [9.866, 4.404, 7.518], [3.138, 8.467, 8.918], [10.032, 1.431, 12.399], [4.779, 7.23, 7.192], [6.358, 0.833, 6.339], [8.874, 0.27, 12.479], [8.28, 4.0, 5.509], [10.03, 7.358, 5.795], [0.396, 3.266, 5.41], [7.738, 0.859, 7.237], [6.272, 4.608, 9.869], [0.888, 8.255, 5.669], [6.811, 3.658, 6.101], [9.736, 9.324, 10.089], [3.203, 9.697, 11.279], [4.859, 0.7, 7.055], [0.01, 4.368, 8.976], [3.054, 6.44, 12.433], [6.668, 3.217, 12.069], [3.263, 0.778, 7.489], [5.828, 3.373, 8.949], [3.262, 4.675, 10.652], [3.914, 7.117, 8.535], [10.159, 9.804, 7.373], [6.297, 1.764, 11.396], [6.037, 6.415, 6.55], [4.265, 3.652, 8.516], [1.175, 3.436, 13.35], [6.085, 2.015, 9.788], [1.528, 3.796, 8.882], [4.111, 5.932, 11.302], [0.844, 1.93, 6.216], [7.196, 6.24, 7.709], [6.655, 10.052, 5.358], [10.175, 5.834, 5.229], [2.247, 1.349, 12.264], [10.311, 5.86, 9.671], [2.39, 1.992, 6.778], [0.881, 9.365, 9.895], [3.557, 0.392, 12.343], [7.415, 8.677, 5.752], [9.423, 9.465, 11.667], [9.72, 3.686, 10.273], [2.988, 0.597, 9.098], [9.21, 0.554, 7.884], [8.287, 7.394, 8.127], [0.947, 1.849, 13.095], [6.299, 2.237, 5.494], [8.869, 8.301, 5.108], [2.501, 9.662, 9.806], [10.222, 1.77, 7.415], [8.08, 5.452, 11.5], [7.505, 0.78, 11.752], [6.659, 4.702, 11.425], [7.6, 8.695, 7.394], [9.116, 0.209, 9.443], [2.43, 9.941, 7.019], [9.605, 5.192, 11.019], [4.81, 2.242, 18.074], [0.921, 1.089, 14.513], [6.334, 4.764, 20.127], [6.37, 8.339, 23.78], [6.446, 3.42, 18.5], [2.958, -0.464, 20.06], [2.872, 8.342, 23.781], [9.894, -0.492, 20.082], [8.121, 2.099, 17.933], [9.953, 8.895, 18.193], [1.043, 2.149, 17.797], [4.617, 5.937, 21.777], [9.897, 2.019, 19.854], [2.845, 7.37, 19.815], [4.615, 1.939, 23.353], [9.868, 5.9, 23.738], [1.119, 8.661, 21.968], [2.868, 3.087, 23.791], [6.46, 2.005, 19.959], [6.366, 0.646, 23.724], [2.858, 2.071, 19.607], [2.869, 9.776, 22.248], [1.111, 0.691, 21.768], [6.371, 9.777, 22.251], [4.614, 0.686, 21.768], [7.274, 6.978, 17.764], [9.87, 9.781, 22.254], [9.87, 8.344, 23.786], [10.014, 4.754, 20.13], [4.62, 8.659, 21.962], [8.119, 0.69, 21.772], [4.62, 7.193, 23.358], [1.169, 0.968, 19.72], [8.148, 0.817, 19.64], [1.116, 1.939, 23.358], [3.013, 3.159, 17.663], [6.363, 3.088, 23.781], [1.157, 6.107, 19.652], [7.964, 6.163, 19.632], [9.92, 3.501, 18.451], [8.121, 7.193, 23.359], [1.188, 7.438, 17.846], [6.367, 4.527, 22.257], [2.867, 4.528, 22.264], [4.491, 6.119, 19.727], [9.896, 4.134, 16.432], [1.119, 7.195, 23.363], [9.867, 0.648, 23.729], [3.282, 4.492, 16.122], [6.381, 4.154, 16.421], [4.628, -0.502, 18.02], [9.869, 4.53, 22.264], [8.122, 5.939, 21.776], [2.876, 8.745, 18.283], [4.479, 7.327, 17.784], [6.268, -0.485, 20.072], [8.119, 3.413, 21.971], [8.123, 8.662, 21.966], [2.82, 4.873, 20.147], [2.869, 5.9, 23.734], [8.043, 9.698, 18.354], [2.865, 0.646, 23.719], [1.118, 3.414, 21.976], [6.372, 5.897, 23.729], [6.253, 8.712, 18.388], [9.69, 7.242, 19.441], [4.614, 3.41, 21.966], [8.117, 1.941, 23.358], [9.866, 3.09, 23.79], [4.635, 0.92, 19.648], [1.087, 4.836, 18.051], [1.115, 5.942, 21.78], [7.576, 7.377, 15.799], [5.838, 6.637, 15.108], [1.62, 5.31, 13.148], [1.198, -0.494, 18.302], [1.336, 6.186, 14.856], [8.668, 5.875, 15.013], [8.128, 4.03, 15.515], [4.673, 4.723, 18.253], [9.5, 7.759, 16.485], [4.848, 5.623, 16.419], [6.089, 1.127, 15.8], [6.723, 9.144, 16.174], [0.218, 6.074, 16.379], [1.253, 0.547, 16.322], [8.418, 2.288, 14.814], [8.484, -0.25, 13.965], [8.008, 0.542, 15.72], [2.659, 9.509, 16.318], [6.224, 7.347, 19.929], [9.816, -0.039, 16.667], [3.884, -0.098, 13.854], [4.422, 0.171, 15.748], [8.193, 4.616, 18.375], [3.094, 1.638, 16.29]]}, "run_times": ["melt and quench of 2 cells with the learned potential PET-MAD, 64 runs (168 atoms): 2,034 to 7,077 s each on 4 vCPUs (AMD EPYC, Intel Xeon).", "r²SCAN relaxation, 127 runs (168 atoms): 129 to 1,223 s each on 16 vCPUs (AMD EPYC, Intel Xeon).", "HSE06 single point, 4 runs (168 atoms): 592 to 696 s each on 16 vCPUs (AMD EPYC, Intel Xeon)."]}